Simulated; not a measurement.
{"formula": "Sr0.75Ba0.25Gd2O4", "space_group": "Pnma", "property": "random alloy", "of": {"alloy": "Sr1-xBaxGd2O4", "x": 0.25}, "method": {"name": "r²SCAN on a special quasirandom cell of 112 atoms, at 0 K and without the entropy of mixing; the gap is HSE06's without spin–orbit coupling, from that cell's highest filled level to its lowest empty one", "program": "The DFT code, and icet 4.0 for the arrangement", "known_error": "In our tests on crystals other than halides to which it gave 4 to 6 eV, HSE06 missed 14 measured band gaps by 0.4 eV on average, nearly always too narrow, and 28 edges of absorption by as much, either way."}, "notes": ["The gap is that of one small arrangement, whose outermost levels may lie on a few atoms, so it can differ in a larger cell.", "In our tests two codes' mixing energies differed by up to 1.3 meV per atom, which here would be 0.05 eV in the interaction parameter.", "r²SCAN can choose the wrong magnetic order for an end member, or give one to a crystal that really has none.", "The cell holds only 4 Ba atoms, so it is a rough stand-in for a random alloy."], "values": {"band_gap_eV": 4.97, "mixing_energy_meV_per_atom": 3.4, "interaction_parameter_eV_per_shared_site": 0.126, "formation_energy_eV_per_atom": -3.498, "net_spin_moment_μB_per_atom": 0.0, "mean_sizes_of_spin_moments_in_atomic_spheres_μB": {"Gd": 6.84}, "density_g_per_cm3": 7.37, "volume_Å3_per_atom": 15.41, "volume_above_vegards_law_percent": 0.1}, "structure": {"cell": {"a": 10.233, "b": 3.481, "c": 12.111}, "sites": [[{"Sr": 0.75, "Ba": 0.25}, "4c", 0.2517, 0.25, 0.1485], ["Gd", "4c", 0.4202, 0.25, 0.3885], ["Gd", "4c", 0.4242, 0.25, 0.8883], ["O", "4c", 0.0123, 0.25, 0.2837], ["O", "4c", 0.1265, 0.25, 0.5191], ["O", "4c", 0.2129, 0.25, 0.8241], ["O", "4c", 0.4271, 0.25, 0.5779]], "relaxed_in": "r²SCAN", "starting_structure": "one between the relaxed SrGd2O4 and BaGd2O4, both begun in the structure of SrGd2O4, which is a measured one from the Crystallography Open Database"}, "ground_state": {"method": "r²SCAN", "program": "dft", "energy_above_hull_meV_per_atom": 3}, "notes_on_the_results": {"notes": ["The cell's spins were started in the antiferromagnetic order that was found for SrGd2O4. No other start was tried, so a lower state may exist, and a real alloy's spins may be disordered. The mixing energy is taken from each end member's own lowest state, which for BaGd2O4 is antiferromagnetic.", "The structure is the supercell's average, in SrGd2O4's symmetry, and the atoms lie up to 0.11 Å from its sites. A learned potential took the relaxation's first steps, and DFT finished it.", "The formation energy is relative to bcc Ba, fcc Sr (ferromagnetic in r²SCAN, unlike the real metal; the moments lower that metal by about 8 meV per Sr atom), ferromagnetic hcp Gd and O₂ molecules."]}, "run_times": {"this_property": ["The learned potential PET-OMat, first guess at the structure, which DFT may not use, 2 runs (28 atoms): 11 to 12 s each on 4 vCPUs (AMD EPYC).", "r²SCAN single point, 14 runs (28 atoms, spin-polarised): from 27 s (24 k-points, light settings) to 2.5 min (108 k-points) on 4 vCPUs, summing to 11 min.", "r²SCAN single point, 44 runs (spin-polarised): from 8 s (28 atoms, 24 k-points, light settings) to 61 s (28 atoms, 108 k-points) on 16 vCPUs (AMD EPYC), summing to 11 min.", "r²SCAN relaxation, 2 runs (28 atoms, spin-polarised): 60 s (24 k-points, 5 steps) and 76 s (20 k-points, 6 steps) on 4 vCPUs (Intel Xeon 6975P-C).", "r²SCAN single point with band energies (28 atoms, 108 k-points, bands at 52 k-points, spin-polarised): 5.4 min on 4 vCPUs (Intel Xeon 6975P-C).", "r²SCAN single point with band energies (28 atoms, 108 k-points, bands at 4 k-points, spin-polarised): 36 s on 16 vCPUs (AMD EPYC).", "r²SCAN single point, 12 runs (28 atoms, 24 k-points, spin-polarised): from 31 s (light settings) to 50 s on 4 vCPUs (AMD EPYC), summing to 8.8 min.", "r²SCAN single point, 47 runs (spin-polarised): from 8 s (28 atoms, 24 k-points, light settings) to 5.9 min (112 atoms, 24 k-points) on 16 vCPUs (AMD EPYC), summing to 20 min.", "r²SCAN relaxation, 3 runs (spin-polarised, 5 steps): from 20 s (28 atoms, 12 k-points) to 4.3 min (112 atoms, 8 k-points) on 16 vCPUs (AMD EPYC), summing to 5.0 min.", "r²SCAN single point with band energies, 4 runs (spin-polarised): from 49 s (28 atoms, 108 k-points, bands at 4 k-points) to 18 min (112 atoms, 24 k-points, bands at 55 k-points) on 16 vCPUs (AMD EPYC), summing to 28 min.", "The learned potential PET-OMat, relaxations of the shaken end members, with the choice of their supercell (112 atoms): 45 s on 4 vCPUs (AMD EPYC).", "icet and the learned potential PET-OMat, search for a special quasirandom structure, and its relaxation to start DFT from (112 atoms): 84 s on 4 vCPUs (AMD EPYC).", "HSE06 single point (112 atoms, 4 k-points, spin-polarised): 5.1 min on 32 vCPUs (AMD EPYC).", "Together these used 22 vCPU-hours.", "Its runs, timed or not, include those on its pure end members."]}}